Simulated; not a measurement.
{"material": "amorphous SiO₂/largely crystalline HfO₂ with an oxide layer of 50% Ca and 50% Dy", "family": "dipole layers between amorphous silica and largely crystalline hafnia", "design": {"dopant": "Ca", "codopant": "Dy", "share": 50}, "added_cations_1e14_per_cm2": {"Ca": 3.63, "Dy": 3.63}, "method": "Learned potentials made this structure. NEP89 quenched the two films, and PET-MAD relaxed them, and then, with every mass set to 25 u, melted the middle of the stack at 5000 K, held it at 3200 K for 4.5 ps, cooled it to 1400 K in 9 ps and then to 100 K, and relaxed it. r²SCAN in our DFT code at 500 eV (PAW, Γ point, dipole correction) then relaxed it for up to 12 steps, towards 0.12 eV/Å. Atoms tagged 0 stayed where the potentials put them, and those tagged 2 moved as one body. The undoped stacks' and crystalline oxides' values were calculated beforehand in our DFT code, with the same PAW files. A threshold shift is the vacuum step of a blank, which is the same stack with a layer of HfO₂, less this stack's. The learned potential is poor for open 4f shells, so it melted Y in place of Dy, and only the DFT relaxation tells the two apart. There Dy is trivalent, with its 4f electrons held in the core, so their levels are left out of the gap.", "check_against_measurements": "This method missed its check: for six elements, differences between mean shifts were 0.32 V off, where 0.25 was allowed and predicting no change gives 0.44. That supports a large change's direction, and not its size. The other quantities are unchecked. No measured shift was compared for Ca. Measured with Dy alone, in other stacks: about −0.25 V from a 1 nm cap, of which an unknown share reached the interface (Van Elshocht et al., Journal of Vacuum Science and Technology B 27, 209, 2009).", "limits": "There is no silicon channel, gate metal or fixed charge, and the layer was put at the interface by hand. The potentials have no explicit long-range electrostatics. PET-MAD's energies favour large dipoles more than r²SCAN's do, so it probably exaggerates differences between layers. The slab's free faces can set its gap. The melt's height is fixed by an assumed volume for each oxide, which the added thickness mostly repeats.", "note": "This is one small glass. Its step scatters from glass to glass by 0.6 to 1.2 V, depending on the layer, so only the mean of many is a prediction. A state's shares are as our DFT code divides it among the atoms, and another division would give other shares.", "caution": "Some of these results are doubtful; see the notes after them.", "zero_of_the_shifts": "The blank only adds HfO₂ to HfO₂, which should shift nothing, yet its vacuum step lies 0.26 ± 0.05 V from that of the stack with no layer, for an unknown cause. So the zero of these shifts is unsure by about that much, and those from the blank were mostly more negative than the measured ones.", "threshold_shift_of_all_cells_V": {"mean": -0.68, "standard_error": 0.082, "cells": 128, "mean_from_the_stack_with_no_layer": -0.415}, "r2SCAN": {"vacuum_step_hafnia_less_silica_eV": -0.778, "slab_gap_eV": 4.198, "highest_filled_state_shares": {"O": 0.94, "Si": 0.0, "Hf": 0.02, "Ca": 0.01, "Dy": 0.03}, "lowest_empty_state_shares": {"O": 0.62, "Si": 0.25, "Hf": 0.04, "Ca": 0.05, "Dy": 0.03}, "threshold_shift_V": -0.683, "largest_force_left_eV_per_angstrom": 0.112, "dopants": {"Ca": {"effective_coordination_number": 4.87, "oxygen_bond_angstrom": 2.362, "share_of_its_oxygens_on_Si": 0.47, "share_of_its_oxygens_on_Hf": 0.63}, "Dy": {"effective_coordination_number": 4.93, "oxygen_bond_angstrom": 2.232, "share_of_its_oxygens_on_Si": 0.45, "share_of_its_oxygens_on_Hf": 0.65}}, "Si_O_Si_bridges": 44, "oxygens_on_one_Si": 9, "O_O_bonds": 0}, "structure_from_the_learned_potentials": {"cell_angstrom": [10.5, 10.5, 29.0], "elements": "O Si O O O O O O O O O O O Si Si Si O O Si Si O O O O Si Si O Si Si O Si O Si O O O O Si O Si Si O O O Si O O O O O Si O O O O O O O Si O Si O Si O O Si Si Si Si O O O Hf O O Hf Hf O O O O O O O O O O O O Hf O O O Hf O Hf O O O O O O Hf O Hf O O Hf Hf Hf O O Hf O O O Hf Hf O O O O Hf O Hf Hf O Hf O Hf O Hf O O Hf Hf O O O Hf O O O Hf Ca O Ca Ca O O O O O O Ca Dy O Dy O Dy Dy O", "tags": "011001110001000011001101111100011001001110000010100101100001111000110011111211222221112122211112112122211122112122221122112121221122211222111212111111111111111111", "positions_angstrom": [[9.02, 7.674, 6.118], [9.024, 8.504, 12.017], [4.888, 6.4, 10.007], [6.569, 7.898, 8.728], [5.704, 0.952, 7.77], [3.714, 9.811, 14.258], [10.389, 7.233, 11.957], [2.717, 1.89, 9.514], [7.184, 9.766, 6.18], [5.627, 4.313, 5.552], [6.888, 3.154, 7.437], [2.937, 4.664, 9.559], [9.786, 10.264, 6.078], [10.114, 6.482, 6.456], [3.222, 9.884, 6.398], [6.782, 3.162, 5.809], [2.082, 8.401, 13.019], [10.371, 1.64, 11.167], [4.653, 4.762, 6.818], [9.652, 3.538, 6.093], [5.468, 9.072, 11.757], [1.719, 0.566, 12.874], [3.261, 10.345, 7.95], [5.938, 2.742, 9.802], [6.565, 10.204, 11.557], [3.212, 6.274, 9.682], [1.644, 10.182, 10.368], [0.719, 0.301, 11.59], [9.175, 4.836, 8.715], [6.327, 1.685, 5.318], [5.993, 0.391, 6.246], [7.007, 10.228, 9.979], [10.431, 3.299, 11.304], [0.166, 2.249, 5.951], [3.303, 5.57, 6.393], [10.232, 9.668, 12.17], [5.41, 5.811, 7.784], [2.508, 6.942, 6.81], [8.028, 2.226, 14.165], [5.624, 2.648, 11.393], [7.687, 8.901, 9.368], [2.224, 7.022, 8.403], [3.272, 8.268, 6.318], [9.987, 6.098, 8.048], [8.67, 9.215, 6.609], [1.891, 0.118, 5.777], [8.496, 8.125, 10.525], [4.352, 3.371, 7.654], [6.531, 3.622, 12.322], [10.084, 5.055, 5.646], [0.534, 0.724, 6.48], [9.775, 4.183, 10.094], [1.067, 7.062, 6.099], [1.566, 3.488, 11.367], [7.913, 9.883, 12.402], [8.748, 9.251, 8.23], [8.274, 3.358, 5.237], [9.363, 3.619, 7.676], [5.638, 2.512, 8.243], [4.06, 3.09, 11.476], [6.903, 3.358, 13.915], [1.093, 9.817, 15.153], [1.453, 7.048, 12.294], [4.597, 10.316, 5.678], [0.81, 0.624, 8.11], [6.348, 6.304, 8.984], [2.843, 3.256, 10.397], [2.13, 9.824, 13.925], [2.168, 0.381, 9.0], [7.698, 5.417, 8.979], [5.907, 1.151, 11.932], [2.569, 6.878, 11.077], [7.381, 7.601, 18.449], [9.452, 7.454, 15.443], [6.996, 6.067, 19.683], [1.944, 0.788, 23.33], [1.88, 10.008, 19.655], [7.093, 6.81, 16.696], [3.693, 7.187, 23.762], [3.693, 9.994, 23.703], [7.192, 9.996, 23.71], [7.195, 1.937, 23.761], [3.694, 4.744, 23.708], [7.243, 8.901, 20.113], [3.634, 6.094, 20.078], [2.046, 8.952, 17.943], [8.934, 4.791, 21.754], [4.717, 5.995, 17.851], [8.942, 7.512, 21.947], [8.943, 0.79, 23.333], [5.442, 10.039, 21.749], [0.063, 1.98, 15.355], [2.104, 3.316, 18.078], [5.482, 10.126, 19.536], [0.197, 8.877, 20.166], [1.944, 6.039, 23.335], [7.004, 9.67, 15.169], [0.326, 0.62, 18.855], [8.932, 10.04, 21.749], [7.459, 0.832, 19.63], [7.191, 4.746, 23.716], [5.442, 4.79, 21.754], [5.445, 0.789, 23.334], [8.512, 3.873, 17.784], [5.306, 4.947, 19.572], [3.66, 8.828, 20.121], [3.693, 1.935, 23.76], [0.194, 3.375, 22.235], [9.055, 3.244, 15.82], [1.993, 4.703, 19.511], [1.941, 4.786, 21.752], [0.138, 4.043, 20.047], [3.695, 8.624, 22.232], [1.944, 2.26, 21.943], [5.444, 7.512, 21.949], [1.941, 10.035, 21.748], [3.532, 7.419, 18.578], [8.802, 4.836, 19.563], [0.191, 9.994, 23.7], [0.194, 7.187, 23.76], [3.51, 0.77, 19.484], [7.724, 4.628, 14.646], [0.194, 8.624, 22.231], [8.884, 9.007, 17.967], [7.194, 3.38, 22.238], [9.111, 10.126, 19.583], [7.195, 7.188, 23.763], [3.694, 3.376, 22.234], [9.271, 6.528, 18.657], [7.151, 2.273, 18.287], [0.195, 1.935, 23.76], [8.942, 6.041, 23.338], [5.446, 2.262, 21.949], [7.165, 3.552, 20.064], [7.376, 7.805, 14.99], [5.444, 6.04, 23.339], [8.944, 2.264, 21.947], [0.192, 4.745, 23.706], [5.425, 8.583, 18.282], [3.824, 2.295, 18.206], [3.756, 3.537, 20.057], [1.943, 7.509, 21.945], [3.244, 1.471, 16.47], [7.193, 8.629, 22.235], [8.908, 0.256, 14.48], [9.973, 3.842, 12.727], [1.376, 3.574, 14.075], [5.676, 5.164, 15.991], [8.159, 1.581, 16.757], [8.279, 7.54, 13.126], [10.443, 4.634, 15.466], [1.77, 6.298, 18.267], [5.486, 3.541, 17.973], [5.58, 3.074, 14.796], [5.271, 0.726, 15.481], [9.693, 5.864, 13.826], [5.547, 0.956, 17.942], [4.378, 7.986, 13.072], [1.536, 5.848, 13.356], [0.094, 7.554, 17.288], [1.223, 0.862, 16.726], [5.617, 6.94, 14.404]]}, "structure_after_r2SCAN": {"cell_angstrom": [10.5, 10.5, 29.0], "elements": "O Si O O O O O O O O O O O Si Si Si O O Si Si O O O O Si Si O Si Si O Si O Si O O O O Si O Si Si O O O Si O O O O O Si O O O O O O O Si O Si O Si O O Si Si Si Si O O O Hf O O Hf Hf O O O O O O O O O O O O Hf O O O Hf O Hf O O O O O O Hf O Hf O O Hf Hf Hf O O Hf O O O Hf Hf O O O O Hf O Hf Hf O Hf O Hf O Hf O O Hf Hf O O O Hf O O O Hf Ca O Ca Ca O O O O O O Ca Dy O Dy O Dy Dy O", "tags": "011001110001000011001101111100011001001110000010100101100001111000110011111211222221112122211112112122211122112122221122112121221122211222111212111111111111111111", "positions_angstrom": [[9.02, 7.674, 6.118], [8.963, 8.449, 11.963], [4.874, 6.39, 10.007], [6.569, 7.898, 8.728], [5.704, 0.952, 7.77], [3.626, 9.695, 14.138], [10.314, 7.171, 11.89], [2.715, 1.887, 9.503], [7.184, 9.766, 6.18], [5.627, 4.313, 5.552], [6.888, 3.154, 7.437], [2.911, 4.658, 9.57], [9.786, 10.264, 6.078], [10.114, 6.482, 6.456], [3.222, 9.884, 6.398], [6.782, 3.162, 5.809], [1.939, 8.351, 13.004], [10.351, 1.595, 11.075], [4.653, 4.762, 6.818], [9.652, 3.538, 6.093], [5.424, 9.048, 11.681], [1.65, 0.518, 12.828], [3.261, 10.345, 7.95], [5.924, 2.705, 9.794], [6.537, 10.171, 11.544], [3.202, 6.264, 9.678], [1.652, 10.15, 10.344], [0.669, 0.249, 11.539], [9.175, 4.836, 8.715], [6.327, 1.685, 5.318], [5.993, 0.391, 6.246], [7.011, 10.241, 9.974], [10.402, 3.241, 11.27], [0.166, 2.249, 5.951], [3.303, 5.57, 6.393], [10.18, 9.601, 12.05], [5.41, 5.811, 7.784], [2.508, 6.942, 6.81], [7.961, 2.097, 14.126], [5.594, 2.6, 11.369], [7.673, 8.91, 9.354], [2.224, 7.022, 8.403], [3.272, 8.268, 6.318], [9.987, 6.098, 8.048], [8.67, 9.215, 6.609], [1.891, 0.118, 5.777], [8.468, 8.086, 10.465], [4.352, 3.371, 7.654], [6.574, 3.566, 12.215], [10.084, 5.055, 5.646], [0.534, 0.724, 6.48], [9.776, 4.176, 10.082], [1.067, 7.062, 6.099], [1.537, 3.449, 11.36], [7.868, 9.812, 12.398], [8.748, 9.251, 8.23], [8.274, 3.358, 5.237], [9.363, 3.619, 7.676], [5.638, 2.512, 8.243], [4.042, 3.075, 11.47], [6.882, 3.249, 13.801], [0.998, 9.837, 15.116], [1.368, 7.007, 12.256], [4.597, 10.316, 5.678], [0.81, 0.624, 8.11], [6.348, 6.304, 8.984], [2.821, 3.244, 10.4], [2.028, 9.781, 13.892], [2.168, 0.381, 9.0], [7.698, 5.417, 8.979], [5.852, 1.107, 11.937], [2.556, 6.872, 11.08], [7.292, 7.38, 18.226], [9.344, 7.459, 15.224], [6.868, 5.832, 19.44], [1.817, 0.532, 23.068], [1.773, 9.716, 19.398], [7.004, 6.651, 16.446], [3.566, 6.931, 23.499], [3.566, 9.738, 23.44], [7.065, 9.74, 23.448], [7.068, 1.681, 23.498], [3.567, 4.489, 23.445], [7.112, 8.666, 19.86], [3.518, 5.825, 19.839], [1.929, 8.604, 17.736], [8.807, 4.535, 21.492], [4.594, 5.736, 17.598], [8.816, 7.257, 21.684], [8.816, 0.535, 23.07], [5.315, 9.783, 21.486], [0.072, 2.038, 15.163], [1.944, 2.966, 17.831], [5.367, 9.865, 19.27], [0.068, 8.617, 19.897], [1.817, 5.783, 23.072], [6.877, 9.584, 15.073], [0.24, 0.404, 18.695], [8.806, 9.784, 21.486], [7.347, 0.596, 19.405], [7.065, 4.491, 23.453], [5.316, 4.535, 21.491], [5.318, 0.534, 23.072], [8.33, 3.751, 17.558], [5.198, 4.697, 19.317], [3.556, 8.57, 19.871], [3.567, 1.679, 23.498], [0.068, 3.12, 21.972], [9.019, 3.211, 15.681], [1.863, 4.414, 19.25], [1.814, 4.531, 21.49], [0.006, 3.785, 19.778], [3.569, 8.369, 21.969], [1.818, 2.004, 21.68], [5.317, 7.256, 21.686], [1.814, 9.78, 21.485], [3.404, 7.142, 18.344], [8.676, 4.64, 19.344], [0.065, 9.739, 23.438], [0.068, 6.931, 23.498], [3.397, 0.484, 19.141], [7.679, 4.532, 14.508], [0.067, 8.368, 21.968], [8.771, 8.793, 17.738], [7.067, 3.124, 21.975], [9.018, 9.917, 19.336], [7.068, 6.933, 23.5], [3.568, 3.12, 21.972], [9.157, 6.321, 18.442], [7.099, 2.033, 18.063], [0.069, 1.68, 23.497], [8.816, 5.785, 23.075], [5.319, 2.007, 21.686], [7.059, 3.299, 19.812], [7.24, 7.734, 14.796], [5.318, 5.784, 23.076], [8.817, 2.008, 21.684], [0.066, 4.489, 23.443], [5.308, 8.332, 18.036], [3.787, 2.051, 17.946], [3.639, 3.27, 19.765], [1.817, 7.254, 21.682], [3.181, 1.359, 16.185], [7.066, 8.374, 21.972], [8.864, 0.135, 14.64], [9.914, 3.754, 12.692], [1.347, 3.571, 14.015], [5.587, 5.05, 15.753], [8.402, 1.376, 16.705], [8.14, 7.41, 12.953], [10.345, 4.671, 15.419], [1.653, 5.98, 18.016], [5.422, 3.308, 17.721], [5.512, 2.98, 14.602], [5.135, 0.606, 15.179], [9.581, 5.804, 13.699], [5.494, 0.74, 17.674], [4.245, 7.91, 12.878], [1.449, 5.79, 13.29], [0.001, 7.344, 17.087], [1.102, 0.993, 16.652], [5.477, 6.866, 14.207]]}, "notes_on_the_results": {"known_limit": "Where our DFT code holds a lanthanide's 4f shell in the core, it uses pslibrary's PAW files with an added f projector. That projector was set by agreement with VASP, so a repeat in VASP isn't wholly independent. "}, "run_times": ["melt and quench of 2 cells with the learned potential PET-MAD, 64 runs (162 atoms): 2,986 to 5,353 s each on 4 vCPUs (AMD EPYC, Intel Xeon).", "r²SCAN relaxation in our DFT code, 128 runs (162 atoms): 137 to 1,012 s each on 16 vCPUs (AMD EPYC, Intel Xeon).", "HSE06 single point in our DFT code, 4 runs (162 atoms): 480 to 729 s each on 16 vCPUs (AMD EPYC)."]}